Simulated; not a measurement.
{"formula": "NiW0.875Mo0.125O4", "space_group": "P2/c", "property": "random alloy", "of": {"alloy": "NiW1-xMoxO4", "x": 0.125}, "method": {"name": "r²SCAN+U (U = 2.4 eV on Ni, 3 eV on W and 2.7 eV on Mo) on a special quasirandom cell of 96 atoms, at 0 K and without the entropy of mixing; the gap is HSE06's without spin–orbit coupling, from that cell's highest filled level to its lowest empty one", "program": "The DFT code, and icet 4.0 for the arrangement", "known_error": "In our tests on 44 magnetic insulators of 3d metals, HSE06 missed the measured gap, mostly an edge of absorption, by 0.7 eV on average, and was usually too wide."}, "notes": ["The gap is that of one small arrangement, whose outermost levels may lie on a few atoms, so it can differ in a larger cell.", "In our tests two codes' mixing energies differed by up to 1.3 meV per atom, which here would be 0.07 eV in the interaction parameter.", "r²SCAN+U can choose the wrong magnetic order for an end member, or give one to a crystal that really has none.", "The cell holds only 2 Mo atoms, so it is a rough stand-in for a random alloy.", "The distances are means over each shared site's 6 nearest atoms.", "The formation energy is relative to Ni's fitted energy, W's fitted energy, Mo's fitted energy and O₂'s fitted energy."], "structure": {"cell": {"a": 4.608, "b": 5.674, "c": 4.912, "beta": 89.88}, "sites": [["Ni", "2e", 0, 0.1586, 0.25], [{"W": 0.875, "Mo": 0.125}, "2f", 0.5, 0.6806, 0.25], ["O", "4g", 0.2421, 0.1226, 0.5964], ["O", "4g", 0.2807, 0.392, 0.0679]], "relaxed_in": "r²SCAN+U", "starting_structure": "one between the relaxed NiWO4 and NiMoO4, both begun in the structure of NiWO4, which is a measured one from the Crystallography Open Database"}, "values": {"band_gap_eV": 3.72, "mixing_energy_meV_per_atom": -0.1, "interaction_parameter_eV_per_shared_site": -0.004, "formation_energy_eV_per_atom": -1.915, "net_spin_moment_μB_per_atom": 0.0, "mean_sizes_of_spin_moments_in_atomic_spheres_μB": {"Ni": 1.7}, "density_g_per_cm3": 7.64, "volume_Å3_per_atom": 10.7, "volume_above_vegards_law_percent": -0.1, "mean_nearest_neighbour_distances_Å": {"W–O": 1.94, "Mo–O": 1.94}}, "ground_state": {"method": "r²SCAN+U", "program": "dft", "energy_above_hull_meV_per_atom": 0}, "notes_on_the_results": {"notes": ["The cell's spins were started in the antiferromagnetic order that was found for NiWO4. No other start was tried, so a lower state may exist, and a real alloy's spins may be disordered. The mixing energy is taken from each end member's own lowest state, which for NiMoO4 is antiferromagnetic.", "The structure is the supercell's average, in NiWO4's symmetry, and the atoms lie up to 0.03 Å from its sites. A learned potential took the relaxation's first steps, and DFT finished it."]}, "run_times": {"this_property": ["r²SCAN+U single point, 27 runs: from 8 s (12 atoms, 72 k-points, light settings) to 84 s (24 atoms, 150 k-points, spin-polarised) on 4 vCPUs, summing to 8.4 min.", "r²SCAN+U single point, 16 runs (spin-polarised): from 7 s (24 atoms, 36 k-points, light settings) to 10 min (96 atoms, 4×4×4 k-mesh) on 16 vCPUs (AMD EPYC), summing to 13 min.", "r²SCAN+U relaxation (12 atoms, 72 k-points, spin-polarised, 7 steps): 41 s on 4 vCPUs (Intel Xeon Platinum 8488C).", "r²SCAN+U relaxation, 2 runs (spin-polarised): 13 s (12 atoms, 72 k-points, 7 steps) and 3.6 min (96 atoms, 12 k-points, 6 steps) on 16 vCPUs (AMD EPYC).", "r²SCAN+U single point with band energies, 3 runs (24 atoms, spin-polarised): from 61 s (150 k-points, bands at 26 k-points) to 69 s (24 k-points, bands at 15 k-points) on 4 vCPUs, summing to 3.3 min.", "r²SCAN+U single point with band energies, 6 runs (spin-polarised): from 25 s (24 atoms, 150 k-points, bands at 30 k-points) to 13 min (96 atoms, 4×4×4 k-mesh, bands at 37 k-points) on 16 vCPUs (AMD EPYC), summing to 37 min.", "r²SCAN+U+SOC single point with band energies (24 atoms, 24 k-points, bands at 15 k-points): 99 s on 16 vCPUs (AMD EPYC).", "The learned potential PET-OMat, first guess at the structure, which DFT may not use (12 atoms): 9 s on 4 vCPUs (AMD EPYC).", "The learned potential PET-OMat, relaxations of the shaken end members, with the choice of their supercell (96 atoms): 41 s on 4 vCPUs (AMD EPYC).", "icet and the learned potential PET-OMat, search for a special quasirandom structure, and its relaxation to start DFT from (96 atoms): 34 s on 4 vCPUs (AMD EPYC).", "HSE06 single point with band energies (96 atoms, 8 k-points, bands at 2 k-points, spin-polarised): 11 min on 32 vCPUs (AMD EPYC).", "Together these used 22 vCPU-hours.", "Of these, the runs added for a random alloy's supercell (methods run: r²SCAN+U, a learned potential, HSE06) used 21 vCPU-hours.", "A calculation may also rest on runs that weren't added for it.", "Its runs, timed or not, include those on its pure end members."]}}